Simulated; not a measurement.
{"film": "amorphous In–Zn oxide (In:Zn = 1:1)", "defect": "an oxygen vacancy", "method": "Plane-wave PAW DFT in VASP 6.6.1, with the potentials In_d, Ga_d_GW, Zn, O and H, at 450 eV, in a periodic amorphous cell of about 72 metal atoms, made self-consistent at the one k-point (¼, ¼, ¼). Each run begins with a rough one in PBEsol, which in a charged cell gives a BRMIX warning, as it starts from neutral atoms. Every run is a single point at a structure that r²SCAN relaxed in our DFT code, in a cell that a learned potential had quenched. A defect's structure is a minimum from a search about one site. It needn't be the lowest there, nor its charge the stable one. The cell has one defect for about 100 O, and a uniform background cancels any charge. Its O are matched to the perfect film's by the least movement, which also names any vacant site, and a distance from the defect is from the nearest of that site and its H. r²SCAN and LAK are meta-GGAs, and HSE06 is a screened hybrid. A quadrupole coupling, as NMR sees it, is C_Q = eQV_zz/h, where V_zz is the largest principal value in size of the electric field gradient at the nucleus, with the atoms at rest and no spin. η is that tensor's asymmetry, from 0 to 1, and near 1 the sign of C_Q means little. Q is 2.85783 for ²H, −25.58 for ¹⁷O, 772 for ¹¹⁵In, 107 for ⁷¹Ga and 122 for ⁶⁷Zn, in mb (Pyykkö, Mol. Phys. 116, 1328, 2018), the last good to 8%. The cores are frozen, so their polarisation is left out. The atoms described are any H, any hydroxyl's O, the nearest metal to any H on metal and, where electrons are trapped, the nearby metal or pair of metals whose spheres gain most s electrons in r²SCAN. Beside an H, those must also match the metals that hold the electrons in our DFT code. If that leaves no O or no metal, the most changed one is added, which is that within 4 Å whose 1s level the defect moves most, up or down. In, Ga and Zn count as bonded to O within 2.65, 2.35 and 2.5 Å, and to H within 2.45, 2.2 and 2.25, and H to O within 1.3.", "film's_making": "The film is modelled by 7 cubic, periodic and stoichiometric cells of 162 atoms, with no surface and no hydrogen of their own. A learned potential cooled each from a melt, at 10 K/ps from 1,900 to 700 K, at no pressure. 5 more of this film's cells were dropped for beginning to crystallise. r²SCAN relaxed the cells to zero pressure, though a cube keeps a shear stress of about 1 GPa, and aged them: it put a vacancy (neutral, and +2) or a proton at each O, or a hydride beside each metal atom, relaxed, undid that and relaxed again, and kept any form that was over 0.04 eV lower with no O–O or metal–metal bond. A wider search can still find lower ones. A sputtered or ALD film isn't made so, and its structure may differ.", "known_errors": "Against PySCF's r²SCAN with all electrons in 11 small molecules, the gradients at In, Ga and Zn were on average 10 to 12% too small with the usual potentials, and 2 to 4% with semicore ones, which free the next s and p shells. With either they were about 4% too small at O, and 3% too large at H. In four cells of amorphous InGaZnO₄, semicore potentials raised In's by 10%, Ga's by 9% and Zn's by 4%. No value here is corrected for that. In five defects' cells with the usual potentials, a cutoff of 600 eV or four k-points moved an element's in r²SCAN by under 1% on average. No larger cell was tried, and no second code has repeated a film.", "lab_check": "Against seven measured couplings of Zn, Ga and O in crystalline oxides and hydroxides, r²SCAN's median miss was 20%, which misses our bar of 15%, LAK's 20% and HSE06's 18%. r²SCAN's were 20 to 26% too small at three Ga, 43% at the one Zn, and up to 17% too large at three O. With semicore potentials, which we tried afterwards, its median miss was 18%. We found none at In or H, or in a film.", "series": "Quadrupole couplings: oxygen vacancies in amorphous In–Zn oxide (In:Zn = 1:1)", "cell": {"name": "cell 5, site 127", "atoms_with_no_defect": "In36 Zn36 O90", "side_Å": 12.79, "film's_density_g/cm³": 6.32}, "charge": "+2", "metals_about_the_vacant_site_in_the_perfect_film": "InZn2", "atoms_within_4_Å_of_the_defect_or_described_below,_by_their_numbers_in_this_cell,_xyz_in_Å": "the vacant site: 0.00 0.00 0.00; Zn 51: -0.88 1.52 -1.14; Zn 55: 0.58 -1.45 -1.45; O 152: 0.06 0.35 -2.25; In 12: 1.14 0.69 2.17; O 98: 0.44 -1.22 2.24; O 149: 2.11 -1.78 -0.23; O 124: 0.67 2.68 -0.88; O 110: -0.46 -2.85 -0.39; O 132: -2.48 -1.26 1.39; O 76: 2.71 1.17 1.00; O 151: -0.16 2.25 2.27; In 32: 0.97 -2.95 1.26; Zn 49: 3.46 -0.50 0.43; Zn 56: 0.95 2.21 -2.79; O 81: -2.51 2.39 -1.30; Zn 40: 2.50 2.77 -0.01; In 3: -1.39 -1.51 3.19; O 100: 0.83 -1.97 -3.33", "nuclei": [{"nucleus": "¹⁷O of atom 152", "is": "the most changed O within 4 Å", "neighbours_(and_how_many_O_each_metal_has)": "Zn at 1.87 Å (3 O), Zn at 1.94 Å (4 O), Zn at 2.03 Å (4 O), Zn at 2.14 Å (4 O)", "from_the_defect_Å": 2.28, "in_the_perfect_film": "Zn at 1.93 Å (4 O), Zn at 1.95 Å (4 O), Zn at 1.98 Å (4 O), In at 2.29 Å (6 O)", "moved_from_there_Å": 1.39, "in_the_perfect_film_in_r²SCAN": {"C_Q_MHz": -2.66, "η": 0.26}, "C_Q_MHz": {"r²SCAN": 4.43, "LAK": 4.05, "HSE06": 4.61}, "η": {"r²SCAN": 0.63, "LAK": 0.73, "HSE06": 0.58}}, {"nucleus": "⁶⁷Zn of atom 51", "is": "the most changed metal within 4 Å", "neighbours": "O at 1.86, 1.87 and 1.95 Å; nearest metal Zn at 2.56 Å", "from_the_defect_Å": 2.09, "in_the_perfect_film": "O at 1.84, 1.98, 1.99 and 2.06 Å; nearest metal Zn at 2.80 Å", "moved_from_there_Å": 0.26, "in_the_perfect_film_in_r²SCAN": {"C_Q_MHz": -27.6, "η": 0.44}, "C_Q_MHz": {"r²SCAN": 48.6, "LAK": 49.3, "HSE06": 49.5}, "η": {"r²SCAN": 0.47, "LAK": 0.45, "HSE06": 0.51}}], "other_atoms_within_4_Å": {"columns": "the atom (and its neighbours), its distance from the defect in Å, C_Q in MHz in the perfect film in r²SCAN, the same here in r²SCAN, LAK and HSE06, and η here in r²SCAN", "rows": ["Zn 55 (4 O) 2.13 -23.3 -17.7 -18.0 -18.5 0.41", "In 12 (4 O, was 5 O) 2.54 143 249 247 268 0.26", "O 98 (In3, was In3Zn) 2.59 3.52 5.68 5.20 6.00 0.40", "O 149 (InZn3) 2.77 2.40 2.12 1.97 2.24 0.17", "O 124 (InZn3) 2.90 -1.65 -2.37 -2.23 -2.44 0.55", "O 110 (In2Zn2) 2.91 -2.49 2.02 1.95 2.11 0.38", "O 132 (In3) 3.11 6.26 5.40 4.96 5.70 0.43", "O 76 (InZn2, was In2Zn2) 3.12 4.54 4.54 4.08 4.83 0.53", "O 151 (InZn2) 3.20 -3.21 -3.28 -3.08 -3.49 0.80", "In 32 (5 O) 3.35 -81 -126 -125 -133 0.60", "Zn 49 (4 O) 3.52 -17.1 11.9 12.2 12.2 0.82", "Zn 56 (4 O) 3.69 -22.9 24.5 24.9 24.7 0.77", "O 81 (In3Zn) 3.70 2.86 3.22 3.02 3.37 0.67", "Zn 40 (4 O) 3.73 16.8 16.9 17.3 17.3 0.83", "In 3 (5 O, was 6 O) 3.79 99 180 177 188 0.78", "O 100 (InZn3, was InZn2) 3.95 4.41 2.27 2.03 2.39 0.37"]}, "run_times": ["r²SCAN ground state, with core levels and field gradients, in VASP, 2 runs (161 to 162 atoms): 991 to 1,143 s each on 16 vCPUs (AMD EPYC).", "LAK ground state, with core levels and field gradients, in VASP (161 atoms): 1,256 s on 16 vCPUs (AMD EPYC).", "HSE06 ground state, with core levels and field gradients, in VASP (161 atoms): 1,953 s on 16 vCPUs (AMD EPYC)."]}